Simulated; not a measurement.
{"formula": "V3GeN", "space_group": "Cmcm", "property": "dilute substitutional solute", "of": {"solute": "As"}, "method": {"name": "r²SCAN supercell, relaxed in a fixed cell and corrected for its strain", "program": "dft", "known_error": "In pure non-magnetic metals, plain r²SCAN missed 22 measured heats of solution by 0.13 eV on average and up to 0.5, 32 changes of volume by 0.6 Å³ and up to 3.8, with transition metals' the worst, and 18 bindings with a vacancy by 0.07 eV and up to 0.2, and all three heats at saturation were 0.3 to 0.7 eV too high; no compound was checked."}, "notes": ["One atom of As took the place of one of Ge or N or V in a supercell of 80 atoms that repeats every 9.8 Å, and the atoms were relaxed in the fixed cell. Each of four unlike sites was calculated.", "An element's sites are numbered in the order in which the structure lists them."], "values": {"replaces": "Ge", "heat_of_solution_from_its_element_eV": -0.52, "chemical_potential_of_the_replaced_atom_for_that_heat_from_its_element_eV": -0.23, "heat_of_solution_at_saturation_eV": 0.22, "change_of_volume_Å3_per_solute_atom": 0.1}, "structure": {"cell": {"a": 3.031, "b": 10.037, "c": 7.709}, "sites": [["V", "4c", 0, 0.0359, 0.25], ["V", "8f", 0, 0.3734, 0.0459], ["Ge", "4c", 0, 0.7421, 0.25], ["N", "4a", 0, 0, 0]], "relaxed_in": "r²SCAN", "starting_structure": "a calculated one from the Materials Project"}, "ground_state": {"method": "r²SCAN", "program": "dft", "energy_above_hull_meV_per_atom": 15, "magnetic_order": "none"}, "notes_on_the_results": {"notes": ["Its heat of solution on Ge is −0.52 eV, counted from black As (space group Cmce, not its usual form), so dissolving it gives off heat. That is for the growth of the host that favours the solute most, with a chemical potential, counted from the element at 0 K, of −0.23 eV for Ge, in equilibrium with solid VN from the Materials Project, solid V₂N from the Materials Project and solid V₁₀Ge₆N (structure by analogy). The heat would be 2.63 eV on N, 3.39 eV on V2 and 3.71 eV on V1, in the growth that favours each. At saturation the heat on Ge is 0.22 eV, with chemical potentials, counted from the elements at 0 K, of −0.74 eV for As and −0.23 eV for Ge, in equilibrium with solid VN from the Materials Project, solid V₂N from the Materials Project, solid V₁₀Ge₆N (structure by analogy) and solid VAs from the Materials Project. That heat depends on how stable solid V₁₀Ge₆N really is, for which only a predicted structure was used. The higher the heat at saturation, the less dissolves.", "With the As on Ge, relaxing moves the nearest atoms: 9 V by between 0.10 Å inwards and 0.21 Å outwards; 2 Ge by between 0.02 Å inwards and 0.11 Å outwards. The As ends 0.07 Å off the site, and as nearest neighbours has 9 V at 2.47 to 3.19 Å and 2 Ge at 2.95 to 3.20 Å. By the cell's stress and the host's bulk modulus, each atom of As would hardly change the crystal's volume, by 0.1 Å³. The solute is set against the supercell relaxed without it, which lies 0.11 eV under the undistorted crystal. This state has no moments, and no run started with one on the solute.", "On N the As would change the volume by +15.3 Å³, and has 6 V at 2.23 to 2.34 Å. On V2 it would change the volume by +7.8 Å³, and has 3 Ge at 2.44 to 2.67 Å, 2 N at 2.50 Å and 5 V at 2.57 to 2.76 Å. On V1 it would change the volume by +9.3 Å³, and has 2 N at 2.27 Å, 5 V at 2.50 to 2.68 Å and 1 Ge at 2.53 Å.", "No site between the atoms was calculated. Each cell was relaxed again after the As had been pushed 0.3 Å off its place, so that no symmetry could hold it. That lowered the cell's energy by 0.05 eV for the lone As on Ge, 0.09 eV for the lone As on N and 0.11 eV for the lone As on V1, and the results above are for those forms. That relaxation also gained 0.07 eV for the lone As on V2, but a later run or check failed there, so the results above leave that out. A lower form may still have been missed. Zero-point motion and the entropy of vibrations are left out."]}, "run_times": {"this_property": ["Choice of a supercell: 2 s on 16 vCPUs (AMD EPYC).", "r²SCAN single point (10 atoms, 1,200 k-points): 4 s on one H100 GPU.", "r²SCAN single point, 25 runs: from 57 s (10 atoms, 1,200 k-points) to 36 min (80 atoms, 150 k-points, spin-polarised) on 16 vCPUs (Intel Xeon), summing to 4.6 h.", "r²SCAN relaxation in a fixed cell, 18 runs (80 atoms, 3×3×3 k-mesh): from 47 s (5 steps) to 25 min (spin-polarised, 5 steps) on 16 vCPUs (Intel Xeon), summing to 1.7 h.", "Together these used 102 vCPU-hours and 4 s of an H100.", "Its runs, timed or not, include those on the perfect crystal, but not any shared ones behind its elements' energies and its competing phases."]}}